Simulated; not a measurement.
{"formula": "BP", "space_group": "F-43m", "property": "a dopant's or impurity's charge states, levels and formation energy", "of": {"defect": "Se on P's site"}, "series": ["Guests on P's site in BP (F-43m)", "Se on P's site in different crystals"], "results": {"r²SCAN": {"method": {"name": "r²SCAN supercell at one k-point, searched from several starting structures in PBEsol, corrected for its size, and set against HSE06's band edges, with the energies of the states that are stable or nearly so from a larger supercell of 128 atoms at four k-points", "program": "VASP 6.6.1 for the supercells and the alignment of the band edges, and our DFT code for the host's permittivities, gap in HSE06 and competing phases, with our own scripts for the search, the relaxations and the size correction", "known_error": "As it's run here, 16 levels of single donors were 0.12 eV from measured ones on average, or 39% of their mean depth. It gave no value for 4 more, which may be the harder ones. The tests of the method as it's run here weren't blind: the calculation, and our rules for which values count, were refined after results on those cases had been seen, though nothing was fitted to them. With earlier builds and no larger supercell, a blind test missed our pass mark on 20 donors, whose depths were 0.15 eV from measured ones on average (75% of the mean depth). Formation energies were checked only for 8 interstitial 3d metals in Si, and were 0.43 eV (16%) from measured ones on average, and mostly too low.", "formation_energies": "They are VASP's, all shifted by under 0.01 eV, which is our DFT code's difference from it on single points at a charge of +1, each with its own elements. That is because VASP's PAW files here are lighter."}, "values": {"host_band_gap_in_HSE06_eV": 1.96, "stable_charges": [1, 0], "further_charges_may_be_stable": true, "transition_levels": [{"charges": "+1/0", "rests_on": "a hydrogen-like model with r²SCAN's band mass", "above_valence_band_eV": 1.91, "below_conduction_band_eV": 0.06, "kind": "shallow donor"}], "formation_energy_with_fermi_level_at_valence_band_top_eV": {"+1": 0.38, "0": 2.29}, "formation_energy_with_fermi_level_in_mid_gap_eV": 1.36, "growth_for_these_energies": {"favours_the_defect": "most", "chemical_potentials_from_elements_at_0_K_eV": {"Se": -0.21, "P": -0.7}, "in_equilibrium_with": ["solid BSe from our own calculations"]}}, "bader_charges": {"method": "Bader's partition of r²SCAN's density in our DFT code, on VASP's structures and spins, in units of e. They are usually much smaller than formal charges.", "by_the_cell's_charge": {"+1": {"guest": -0.78, "atom_that_it_replaces": -0.67, "nearest_neighbours": [{"element": "B", "count": 4, "mean_charge": 0.63, "in_the_perfect_crystal": 0.67}]}}}, "second_code": {"method": "Our DFT code repeated the stable states in r²SCAN as single points on VASP's structures and spins, with its own PAW files and its own energies of the elements. It then searched each for a lower electronic state, with the spin free and the atoms held. The structures, the band edges, any change in a larger supercell and any hydrogen-like estimate are taken from the first calculation, so those aren't checked.", "formation_energy_from_the_elements_in_mid_gap": {"VASP_eV": 1.85, "dft_eV": 1.85, "difference_as_percent": 0.1}, "search_by_charge": {"+1": "It found no state more than 0.05 eV lower."}}}, "HSE06": {"method": {"name": "HSE06 supercell at one k-point, with the atoms relaxed from where r²SCAN left them after a search in PBEsol, and corrected for its size, with r²SCAN's changes of energy in a larger supercell of 128 atoms at four k-points", "program": "Our DFT code, after the semilocal runs in VASP 6.6.1, with our own scripts for the search, the relaxations and the size correction", "known_error": "As it's run here, 19 levels of single donors were 0.10 eV from measured ones on average, or 32% of their mean depth. It gave no value for 1 more, which may be the harder ones. The tests of the method as it's run here weren't blind: the calculation, and our rules for which values count, were refined after results on those cases had been seen, though nothing was fitted to them. With an earlier build of VASP, no larger supercell and the atoms held, a blind test missed our pass mark on 20 donors, whose depths were 0.13 eV from measured ones on average (59% of the mean depth)."}, "values": {"host_band_gap_eV": 1.96, "stable_charges": [1, 0], "further_charges_may_be_stable": true, "transition_levels": [{"charges": "+1/0", "rests_on": "a hydrogen-like model with r²SCAN's band mass", "above_valence_band_eV": 1.91, "below_conduction_band_eV": 0.06, "kind": "shallow donor"}]}}, "DD-RSH-CAM": {"method": {"name": "DD-RSH-CAM supercell at one k-point, with the atoms relaxed from where r²SCAN left them after a search in PBEsol, and corrected for its size, with r²SCAN's changes of energy in a larger supercell of 128 atoms at four k-points", "program": "Our DFT code, after the semilocal runs in VASP 6.6.1, with our own scripts for the search, the relaxations and the size correction", "known_error": "As it's run here, 20 levels of single donors were 0.15 eV from measured ones on average, or 50% of their mean depth, and mostly too deep. The tests of the method as it's run here weren't blind: the calculation, and our rules for which values count, were refined after results on those cases had been seen, though nothing was fitted to them. With an earlier build of VASP, no larger supercell and the atoms held, a blind test missed our pass mark on 17 donors, whose depths were 0.19 eV from measured ones on average (79% of the mean depth)."}, "values": {"stable_charges": null, "transition_levels": null}}}, "agreement": "The functionals r²SCAN and HSE06 agree that this defect can turn positive (a donor level), and that it is stable at a charge of +1 and 0. A level counts here however deep it is, and needn't dope the crystal. Further charges may be stable in each. The defect has no settled list of charges in DD-RSH-CAM. The one level that can be compared is (+1/0): r²SCAN and HSE06 make it shallow by the same hydrogen-like model, and differ by under 1% of the gap. Levels that aren't settled in DD-RSH-CAM are left out of this comparison, and may differ more. These results aren't independent: the hybrids start from r²SCAN's structures and spins, or from each other's, and try no other charge, and r²SCAN takes HSE06's band edges.", "formation_energy_from_the_elements_in_mid_gap": {"about": "The guest comes from its element at 0 K, and any atom that it replaces returns to its own, so no compound limits their chemical potentials. The Fermi level is in the middle of HSE06's gap, and each method has its own lowest charge there. The elements have r²SCAN's structures and magnetic orders in each method, but for weak moments and moves worth under 0.05 eV, and any change that r²SCAN found in a larger supercell is added in each. Unless it's noted otherwise, the r²SCAN and rev-vdW-DF2 values are VASP's, shifted by our DFT code's difference from it on single points in r²SCAN. The HSE06 value comes from the same code and supercells as its levels, with no dispersion forces. The rev-vdW-DF2 value comes from single points in VASP on r²SCAN's structures and spins, at each charge within 0.5 eV of the lowest in r²SCAN. HSE06's and rev-vdW-DF2's formation energies haven't been checked against measurements.", "r²SCAN": {"program": "VASP, shifted towards our DFT code", "charge": 1, "energy_eV": 1.85}, "HSE06": {"program": "our DFT code", "charge": 1, "energy_eV": 1.83, "by_charge_with_fermi_level_at_valence_band_top_eV": {"+1": 0.85}}, "rev-vdW-DF2": {"program": "VASP, shifted towards our DFT code", "charge": 1, "energy_eV": 1.91}, "agreement": {"on_the_sign": "they agree", "spread_eV": 0.08, "spread_as_percent_of_the_mean_size": 4}}, "explaining_quantities": {"about": "These are for the first supercell, and the charges that came out stable, except those whose energy is only an estimate. Each functional relaxes from the last one's structure, and stops once it's predicted to gain under 8 meV more (16 in r²SCAN, after its first step), so distances may be a few hundredths of an Å off its own minimum, or still the last one's. One k-point can split bonds that should be equal, by as much as 6% for a soft centre in a narrow gap, and so a splitting of that size doesn't show a real distortion. A guest's move off its site may be false too. Orbitals are Kohn–Sham ones at the supercell's one k-point, which misses the band edges, and count from that functional's own valence-band top with no correction for the cell's charge, so they aren't transition levels. The nearest atoms needn't all be bonded.", "host_band_edges_on_r²SCAN's_structure_with_the_mean_potentials_aligned": {"r²SCAN": {"valence_band_top_eV": 0.0, "conduction_band_bottom_eV": 1.44}, "HSE06": {"valence_band_top_eV": -0.38, "conduction_band_bottom_eV": 1.58}}, "host_static_permittivity_in_r²SCAN_principal_values": [8.8, 8.8, 8.8], "r²SCAN": {"moments_and_shares": "within VASP's atomic spheres", "nearest_atoms_of_the_replaced_atom_Å": {"B": [1.96, 1.96, 1.97, 1.97]}, "by_charge": {"+1": {"no_atom_moved_in_this_functional": true, "nearest_atoms_Å": {"B": [2.06, 2.06, 2.07, 2.07]}, "guest_off_its_site_Å": 0.02, "largest_move_of_a_host_atom_Å": 0.11, "the_cell's_moment_μB": 0, "highest_filled_orbital": {"eV": -0.4, "percent_on_the_guest": 2}, "lowest_empty_orbital": {"eV": 1.86, "percent_on_the_guest": 10}}}}, "HSE06": {"moments_and_shares": "Hirshfeld's and Voronoi's, in our DFT code", "nearest_atoms_of_the_replaced_atom_Å": {"B": [1.96, 1.96, 1.97, 1.97]}, "by_charge": {"+1": {"no_atom_moved_in_this_functional": true, "nearest_atoms_Å": {"B": [2.06, 2.06, 2.07, 2.07]}, "guest_off_its_site_Å": 0.02, "largest_move_of_a_host_atom_Å": 0.11, "the_cell's_moment_μB": 0, "highest_filled_orbital": {"eV": -0.48, "percent_on_the_guest": 1}, "lowest_empty_orbital": {"eV": 2.42, "percent_on_the_guest": 4}}}}, "DD-RSH-CAM": {"moments_and_shares": "Hirshfeld's and Voronoi's, in our DFT code", "nearest_atoms_of_the_replaced_atom_Å": {"B": [1.96, 1.96, 1.97, 1.97]}, "by_charge": {"+1": {"is_settled": false, "no_atom_moved_in_this_functional": true, "nearest_atoms_Å": {"B": [2.06, 2.06, 2.07, 2.07]}, "guest_off_its_site_Å": 0.02, "largest_move_of_a_host_atom_Å": 0.11, "the_cell's_moment_μB": 0, "highest_filled_orbital": {"eV": -0.47, "percent_on_the_guest": 1}, "lowest_empty_orbital": {"eV": 2.41, "percent_on_the_guest": 4}}, "0": {"is_settled": false, "no_atom_moved_in_this_functional": true, "nearest_atoms_Å": {"B": [2.07, 2.07, 2.08, 2.08]}, "guest_off_its_site_Å": 0.0, "largest_move_of_a_host_atom_Å": 0.12, "the_cell's_moment_μB": 1, "moment_on_the_guest_μB": 0.06, "highest_filled_orbital": {"eV": 1.84, "percent_on_the_guest": 5}, "lowest_empty_orbital": {"eV": 2.44, "percent_on_the_guest": 4}}}}}, "structure": {"host": {"relaxed_in": "r²SCAN", "relaxed_by": "our DFT code", "cell": {"a": 4.536}, "sites": [["B", "4a", 0, 0, 0], ["P", "4c", 0.25, 0.25, 0.25]], "starting_structure": "a measured one from the Crystallography Open Database"}, "defect_in_r²SCAN": {"supercell_vectors_Å": [[-6.804, 0.0, 6.804], [0.0, 6.804, 6.804], [-6.804, 6.804, 0.0]], "the_16_nearest_atoms_from_the_guest_by_charge_Å": {"+1": [["B", -1.18, -1.19, -1.2], ["B", 1.18, 1.19, -1.2], ["B", -1.2, 1.2, 1.19], ["B", 1.2, -1.2, 1.19], ["P", 0.01, 2.28, 2.27], ["P", -2.28, -0.01, 2.27], ["P", 2.28, 0.0, 2.27], ["P", -0.01, -2.28, 2.27], ["P", 2.28, 2.28, -0.01], ["P", -2.28, -2.28, -0.01], ["P", -2.28, 2.28, -0.03], ["P", 2.28, -2.28, -0.03], ["P", -2.28, 0.01, -2.3], ["P", 2.28, -0.01, -2.3], ["P", 0.01, -2.28, -2.3], ["P", -0.01, 2.28, -2.3]]}}}, "notes": {"on all the methods": ["Charges from +1 to −1 were calculated, in a supercell of 54 atoms whose images lie 9.6 Å apart. There, at one mean-value k-point, away from Γ, VASP relaxed 18 defect structures with PBEsol, and then, with r²SCAN, the best at each charge that the defect held. A relaxation stops, often at its first step in the second functional, once it is predicted to gain under 4 meV more in the first or 8 meV in the second (16 after its first step), and that gain is counted. One that runs out of steps may have up to 50 meV left. The size correction (after Kumagai and Oba) uses a static permittivity of 8.8. Of the structures in PBEsol, 8 began from random distortions, at charges of +1 and 0. Where PBEsol left other forms near the best there, the lowest few were relaxed in r²SCAN too. That stage found no clearly lower state that is counted.", "Every value leaves out spin–orbit coupling, which in r²SCAN hardly changes the host's gap.", "The host was relaxed with its symmetry kept. On a coarser k-mesh that both codes took, VASP's gap with the supercell's PAW files differs from our DFT code's in HSE06 by −0.009 eV (−0.5%), and in DD-RSH-CAM by +0.012 eV (+0.6%).", "DD-RSH-CAM's share of exact exchange comes from the electronic permittivity in r²SCAN, and wasn't made self-consistent. Fitted to the screening in the random-phase approximation on r²SCAN's bands, its inverse range is 1.42 Å⁻¹.", "The search can still miss a lower structure. In 91 settled defects of a random sample, twelve further random starting structures at each charge that they held lowered the least energy at some Fermi level by over 0.1 eV in 11, in r²SCAN's first supercell. The median of those falls was 0.4 eV (17% of the gap), and the largest 1.9 eV. Counting unstable charges too, 27 of 424 states fell by over 0.1 eV. This record's values include no such further random structures.", "To scale any error here, 0.1 eV is 5.1% of this crystal's gap in HSE06. The tests and other runs of ours that the methods' notes cite mostly used earlier builds of the programs."], "on r²SCAN": ["Aligned by the mean electrostatic potential, HSE06's valence-band top lies 0.38 eV below r²SCAN's, and its conduction-band bottom 0.14 eV above r²SCAN's, whose gap is 1.44 eV with the supercell's settings. Unless it is said below, a deep level stays put while those edges move, so its depth changes by that edge's shift.", "With r²SCAN, VASP also relaxed the states that are stable or nearly so in a larger supercell, of 128 atoms whose images lie 12.8 Å apart, and corrected them likewise. That changed their energies by −0.02 eV at +1 and −0.07 eV at 0. In that cell they and the perfect crystal were last relaxed with four k-points in place of one, which by itself changed their energies by up to 0.01 eV, except that a state with a trapped or a widely spread carrier kept one, and takes that change from a state without it. The results include those changes, while the structures are the first cell's. Any other charge takes the change of the nearest one that was repeated. Counting from the valence-band top, the first cell alone gave (+1/0) shallow, about 0.055 eV from the conduction-band bottom by a hydrogen-like model.", "The level (+1/0) is shallow: no deeper state of its electron was found by a search that began in PBEsol, and a hydrogen-like model with a calculated band mass of 0.31 free-electron masses binds it by roughly 0.055 eV.", "At a charge of +1, it has 4 B at 2.07 Å, where P had 4 B at 1.96 Å.", "At a charge of −1 the extra electrons spread widely from each of the search's usual starting structures that settled in PBEsol, whose conduction band lies too low. So four distorted starting structures were relaxed again at a k-point where that band lies 0.20 eV higher. None gave a settled structure with those electrons localised in the gap. A DX centre isn't ruled out.", "With the Fermi level at the valence-band top, the formation energy is 5.00 eV at a charge of −1. By these runs that charge is never stable, and in a larger cell the defect may not keep it.", "The chemical potentials rest on energies at 0 K in r²SCAN, by our DFT code, of the elements, the host and any competing phases, each relaxed within its symmetry and searched for lower magnetic states in small cells. Those phases were picked from lists of known and predicted crystals by earlier calculations and learned potentials' estimates, so one may have been missed. Unmeasured cells that seem to be only the host with a little of the guest weren't counted.", "The formation energy depends only on the difference between the two chemical potentials, and other pairs may give the same.", "The potentials depend on a compound of which our lists have no measured structure. If it isn't really so stable, the defect would usually cost less.", "Only the nearest neighbours are listed, so longer bonds may be left out."], "on HSE06": ["Our DFT code then relaxed the perfect cell and three of the defect's structures in HSE06, on the same lattice. The perfect cell's atoms hardly moved. The valence-band top is the perfect cell's highest level, moved by HSE06's step from its k-point to the true top, and the gap of 2.0 eV is HSE06's by our DFT code.", "At each structure's end our DFT code searched for a lower electronic state, with the net spin free. The atoms were held in that search, so it can miss a state that is lower only once they have moved. For the states that count it found none more than 0.03 eV lower.", "With r²SCAN, VASP also relaxed the states that are stable or nearly so in a larger supercell, of 128 atoms whose images lie 12.8 Å apart, and corrected them likewise. That changed their energies by −0.02 eV at +1 and −0.07 eV at 0. In that cell they and the perfect crystal were last relaxed with four k-points in place of one, which by itself changed their energies by up to 0.01 eV, except that a state with a trapped or a widely spread carrier kept one, and takes that change from a state without it. HSE06 wasn't run in that cell, and its energies at those charges are given the same changes. Any other charge takes the change of the nearest one that was repeated.", "As the Fermi level rises through the gap, the defect's charge goes from +1 to 0. (+1/0) is shallow: no deeper state of its electron was found, and a hydrogen-like model with a calculated band mass of 0.31 free-electron masses binds it by roughly 0.055 eV. No negative state was found to be stable in the gap (though the crossing (+1/−1) lies only 0.23 eV inside the conduction band).", "Counting from the valence-band top, the study from r²SCAN's energies, in the same gap, has (+1/0) shallow, about 0.055 eV from the conduction-band bottom by a hydrogen-like model.", "At a charge of +1, it has 4 B at 2.07 Å, where P had 4 B at 1.96 Å.", "The defect's own relaxation in HSE06 gained 0.00 eV at +1, 0.00 eV at 0 and 0.00 eV at −1.", "At a charge of −1 the extra electrons spread widely from each of the search's usual starting structures that settled in PBEsol, whose conduction band lies too low. So four distorted starting structures were relaxed again at a k-point where that band lies 0.20 eV higher. None gave a settled structure with those electrons localised in the gap. A DX centre isn't ruled out.", "A shallow level's depth isn't the hybrid's own, since the model takes the mass and permittivity that the study in r²SCAN used.", "Only the nearest neighbours are listed, so longer bonds may be left out."], "on DD-RSH-CAM": ["Our DFT code then relaxed the perfect cell and three of the defect's structures in DD-RSH-CAM, on the same lattice. The perfect cell's atoms hardly moved. The valence-band top is the perfect cell's highest level, moved by DD-RSH-CAM's step from its k-point to the true top, and the gap of 2.0 eV is DD-RSH-CAM's by our DFT code. DD-RSH-CAM's share of exact exchange falls from 100% at short range to 11% at long range, which is the inverse of the crystal's electronic permittivity, and is half way between at 0.3 Å.", "At each structure's end our DFT code searched for a lower electronic state, with the net spin free. The atoms were held in that search, so it can miss a state that is lower only once they have moved. For the states that count it found none more than 0.03 eV lower.", "With r²SCAN, VASP also relaxed the states that are stable or nearly so in a larger supercell, of 128 atoms whose images lie 12.8 Å apart, and corrected them likewise. That changed their energies by −0.02 eV at +1 and −0.07 eV at 0. In that cell they and the perfect crystal were last relaxed with four k-points in place of one, which by itself changed their energies by up to 0.01 eV, except that a state with a trapped or a widely spread carrier kept one, and takes that change from a state without it. DD-RSH-CAM wasn't run in that cell, and its energies at those charges are given the same changes. Any other charge takes the change of the nearest one that was repeated.", "Its levels in DD-RSH-CAM aren't settled, since at a charge of 0 a carrier has a wide orbital, which in so small a cell gains up to 0.2 eV too much by exchange with itself.", "Counting from the valence-band top, the study from r²SCAN's energies, in HSE06's gap of 2.0 eV, has (+1/0) shallow, about 0.055 eV from the conduction-band bottom by a hydrogen-like model.", "These further numbers aren't settled. By DD-RSH-CAM's own states, at +1, 0 and −1, (+1/0) lies 0.08 eV below the conduction-band bottom. The energy of so spread an electron depends on the cell. At its one k-point, the perfect crystal's lowest empty level lies 0.59 eV above the conduction-band bottom, and the electron gains up to 0.25 eV by exchange with itself."]}, "run_times": ["HSE06 single point, with a search for lower states, in our DFT code (54 atoms): 39 s on 8 vCPUs (AMD EPYC).", "HSE06 relaxation, with a search for lower states, in our DFT code, 4 runs (54 atoms): 28 to 100 s each on 8 vCPUs (AMD EPYC, Intel Xeon).", "HSE06 band edges of the host in our DFT code (2 atoms): 4 s on 16 vCPUs (AMD EPYC).", "DD-RSH-CAM single point, with a search for lower states, in our DFT code (54 atoms): 41 s on 8 vCPUs (AMD EPYC).", "DD-RSH-CAM relaxation, with a search for lower states, in our DFT code, 4 runs (54 atoms): 19 to 88 s each on 8 vCPUs (AMD EPYC).", "DD-RSH-CAM band edges of the host in our DFT code (2 atoms): 5 s on 16 vCPUs (AMD EPYC).", "HSE06 single point of a reference in our DFT code, 2 runs (3 to 4 atoms): 9 to 17 s each on 8 vCPUs (AMD EPYC).", "r²SCAN single point, with a search for lower states, in our DFT code, 2 runs (54 atoms): 26 to 60 s each on 8 vCPUs (Intel Xeon).", "r²SCAN single point of a reference in our DFT code, 2 runs (3 to 4 atoms): 3 to 4 s each on 8 vCPUs (AMD EPYC)."]}